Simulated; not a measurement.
{"material": "amorphous Si₃₉Te₆₁", "family": "infrared chalcogenide glasses", "design": {"base": "Te", "second": "Si", "second_percent": 39, "third": null, "third_percent": 0, "fourth": null, "fourth_percent": 0}, "nominal_atomic_percent": {"Si": 39.0, "Te": 61.0}, "method": "One cell of this glass, which learned potentials quenched from the melt and DFT then relaxed. One cell's values scatter about the glass's. The melts were cooled under a load, which was chosen to bring six trial glasses near their measured densities. So fast a quench leaves more disorder than a real glass has, and the composition may really crystallise or unmix. VASP then calculated the cells in r²SCAN+rVV10 at one k-point, without spin. A learned potential proposes how the ions follow a strain or a field, and directions in which it slides are pinned. That can leave one cell's modulus a fifth too high. The moduli are Voigt's averages, an upper bound. Neighbours are counted within 0.4 Å of the sum of their covalent radii but not across four-membered rings, and their means are over the atoms. The mean bond length averages each kind of bond's median. The formation energy is from the elements' crystals and molecules, with no correction. The electrons' responses are plain r²SCAN's. The spectrum is of independent electrons on a finer mesh, with the empty bands raised by HSE06's shift. Tauc's line is fitted where α is 100,000 to 400,000 per cm. The index is at 1550 nm, from that spectrum alone. The index leaves out the defects' absorption, below the Tauc gap or under 0.25 eV in r²SCAN. A nearly gapless cell's index can be a fifth from the others'.", "check_against_measurements": {"summary": "Against measurements on chalcogenide films and glasses, this method's mean error, and its root-mean-square error in a change, were: density 3% low and 4% (32 cases, and 1 with no value); Young's modulus 14% low and 20% (32 cases); index 7% high and 11% (18 cases); dielectric constant κ 4% high and 24% (8 cases, and 2 with no value); Tauc gap 22% low and 29% (27 cases). Over amorphous materials of all sorts, they were 1% high and 2% for 50 bond lengths, and 1% high and 13% for 53 coordination numbers. Between like materials the Tauc gap did no better than predicting no change. There were too few cases to judge dielectric constant κ. No formation energy or thermal conductivity was compared.", "properties": {"density": {"bar": "met", "least_change_taken_as_resolved": "10%"}, "Young's modulus": {"bar": "missed, with an error in a change of 20%, against a bar of 13% and 44% for predicting no change", "least_change_taken_as_resolved": "22%"}, "refractive index": {"bar": "missed, with an error in a change of 11%, against a bar of 3.5% and 22% for predicting no change", "least_change_taken_as_resolved": "13%"}, "mean bond length": {"bar": "missed, with an error in a change of 2.7% among films, against a bar of 2% and 22% for predicting no change", "least_change_taken_as_resolved": "4%"}, "mean coordination number": {"bar": "missed, with an error in a change of 13% (15% among films), against a bar of 10% and 69% for predicting no change", "least_change_taken_as_resolved": "17%"}}, "failed": {"Tauc gap, between like materials": "an error in a change of 29%, against a bar of 9% and 24% for predicting no change"}}, "atoms_in_the_cell": {"Si": 39, "Te": 61}, "density_g_per_cm3": 4.276, "youngs_modulus_gpa": 18.405, "mean_coordination": 2.8, "mean_bond_length_angstrom": 2.52, "formation_energy_ev_per_atom": 0.019, "static_dielectric_constant": 10.527, "refractive_index": 2.958, "tauc_gap_ev": 1.209, "bulk_modulus_gpa": 15.245, "shear_modulus_gpa": 7.085, "electronic_dielectric_constant": 8.087, "hse06_gap_between_levels_at_gamma_ev": 1.081, "failures": [], "structure_from_the_learned_potential": {"cubic_cell_side_angstrom": 15.192, "positions_angstrom": {"Si": [[8.793, 3.658, 0.149], [1.568, 5.74, 9.967], [6.466, 11.244, 13.0], [7.295, 11.708, 5.872], [10.321, 7.116, 13.62], [5.967, 2.233, 13.898], [9.63, 2.382, 6.035], [13.63, 11.342, 7.181], [2.646, 12.154, 2.23], [0.2, 10.35, 1.542], [9.016, 9.008, 14.043], [8.796, 10.416, 7.134], [7.372, 14.868, 6.103], [0.323, 13.713, 9.336], [5.568, 10.768, 4.566], [0.16, 11.664, 10.505], [2.158, 2.549, 4.511], [15.02, 4.118, 10.118], [10.704, 9.365, 6.21], [3.356, 12.501, 10.886], [8.278, 2.47, 4.036], [12.589, 9.408, 0.134], [6.968, 7.016, 6.594], [5.309, 7.734, 5.024], [14.531, 1.696, 3.364], [12.043, 10.88, 8.854], [9.508, 2.61, 13.325], [8.287, 13.844, 15.097], [14.295, 0.328, 10.209], [2.086, 3.94, 13.076], [3.888, 4.958, 6.667], [8.838, 6.1, 5.445], [15.104, 3.221, 12.302], [9.953, 15.114, 1.124], [9.297, 2.089, 1.917], [1.957, 0.79, 1.748], [1.167, 9.777, 9.511], [12.322, 1.026, 3.708], [11.106, 3.853, 12.137]], "Te": [[1.276, 0.109, 4.208], [3.44, 2.767, 2.322], [6.763, 7.987, 14.576], [3.646, 6.608, 0.553], [11.829, 15.077, 10.233], [10.338, 4.662, 6.86], [11.623, 0.819, 6.104], [14.529, 13.678, 7.002], [6.635, 0.525, 0.463], [0.006, 2.093, 8.588], [10.083, 5.84, 0.631], [11.571, 3.136, 2.568], [11.744, 2.883, 9.904], [2.679, 13.967, 0.442], [13.97, 11.503, 14.969], [2.749, 14.42, 9.347], [4.692, 12.88, 3.498], [12.942, 11.329, 11.173], [11.919, 14.105, 2.35], [2.0, 6.396, 7.569], [15.159, 3.816, 4.569], [9.884, 12.189, 8.614], [6.085, 5.035, 7.898], [13.118, 4.117, 13.714], [3.821, 5.819, 4.281], [3.572, 4.911, 11.241], [10.332, 7.794, 4.299], [6.176, 1.146, 4.424], [14.922, 1.594, 0.892], [9.614, 5.856, 11.591], [7.652, 4.886, 3.584], [6.835, 11.774, 0.291], [0.289, 9.605, 7.14], [0.479, 11.896, 3.542], [1.506, 12.104, 12.578], [13.017, 5.529, 9.744], [11.661, 8.445, 8.357], [0.564, 7.846, 11.04], [13.974, 8.318, 1.979], [3.463, 1.775, 13.57], [12.271, 11.033, 5.09], [3.679, 10.323, 9.623], [6.007, 13.228, 7.441], [2.649, 9.95, 0.984], [6.387, 8.9, 3.058], [10.211, 10.071, 0.81], [3.871, 9.565, 5.955], [1.333, 5.493, 14.883], [6.367, 4.367, 15.127], [0.052, 0.714, 12.512], [5.597, 13.293, 11.791], [8.762, 10.603, 12.042], [7.445, 8.702, 8.432], [9.689, 13.48, 12.988], [11.012, 0.641, 14.052], [3.332, 2.505, 6.717], [5.106, 9.182, 12.651], [8.33, 1.211, 7.851], [12.616, 8.02, 13.234], [8.809, 13.331, 4.665], [7.503, 2.03, 11.879]]}}, "structure_relaxed_by_dft": {"cubic_cell_side_angstrom": 15.108, "positions_angstrom": {"Si": [[8.763, 3.616, 0.145], [1.62, 5.671, 9.938], [6.47, 11.208, 12.872], [7.182, 11.678, 5.831], [10.283, 7.07, 13.505], [5.915, 2.174, 13.867], [9.52, 2.377, 6.043], [13.554, 11.25, 7.208], [2.653, 12.101, 2.206], [0.287, 10.222, 1.547], [8.981, 8.947, 13.942], [8.658, 10.401, 7.107], [7.218, 14.831, 6.059], [0.337, 13.635, 9.335], [5.541, 10.751, 4.446], [0.189, 11.58, 10.471], [2.169, 2.535, 4.499], [14.94, 4.104, 10.063], [10.564, 9.371, 6.203], [3.37, 12.492, 10.832], [8.231, 2.491, 4.0], [12.562, 9.299, 0.078], [6.865, 7.029, 6.56], [5.224, 7.699, 4.958], [14.437, 1.65, 3.404], [11.923, 10.921, 8.861], [9.489, 2.598, 13.238], [8.3, 13.74, 14.997], [14.112, 0.272, 10.15], [2.077, 3.854, 12.968], [3.856, 4.912, 6.624], [8.743, 6.122, 5.45], [14.979, 3.201, 12.241], [9.922, 15.005, 1.133], [9.247, 2.044, 1.901], [1.924, 0.808, 1.685], [1.221, 9.707, 9.508], [12.237, 0.993, 3.746], [11.048, 3.876, 12.023]], "Te": [[1.314, 0.111, 4.153], [3.449, 2.746, 2.29], [6.703, 7.905, 14.413], [3.645, 6.618, 0.544], [11.645, 15.005, 10.091], [10.143, 4.659, 6.928], [11.531, 0.824, 6.138], [14.627, 13.503, 6.934], [6.632, 0.504, 0.534], [15.082, 2.031, 8.569], [10.029, 5.803, 0.611], [11.53, 3.085, 2.543], [11.704, 2.895, 9.82], [2.569, 13.874, 0.394], [13.939, 11.409, 14.93], [2.699, 14.535, 9.493], [4.742, 12.883, 3.348], [12.892, 11.28, 11.173], [11.846, 13.977, 2.395], [1.954, 6.311, 7.51], [15.074, 3.792, 4.587], [9.756, 12.217, 8.538], [6.056, 5.011, 7.839], [13.03, 4.159, 13.639], [3.786, 5.742, 4.215], [3.611, 4.618, 11.073], [10.311, 7.745, 4.326], [6.08, 1.285, 4.431], [14.765, 1.621, 0.916], [9.5, 5.844, 11.496], [7.669, 4.907, 3.522], [6.793, 11.712, 0.256], [0.15, 9.36, 7.236], [0.569, 11.696, 3.606], [1.559, 11.989, 12.544], [13.021, 5.568, 9.571], [11.458, 8.489, 8.4], [1.07, 7.825, 11.217], [13.984, 8.16, 1.872], [3.423, 1.688, 13.585], [12.217, 10.963, 5.094], [3.705, 10.413, 9.427], [5.754, 13.193, 7.3], [2.743, 9.905, 0.96], [6.362, 8.831, 2.995], [10.214, 9.98, 0.807], [3.738, 9.579, 5.729], [1.375, 5.465, 14.728], [6.328, 4.31, 15.104], [15.014, 0.694, 12.47], [5.618, 13.276, 11.691], [8.776, 10.559, 11.948], [7.306, 8.695, 8.415], [9.717, 13.431, 12.89], [11.039, 0.662, 13.999], [3.297, 2.452, 6.725], [5.072, 9.171, 12.515], [8.231, 1.157, 7.847], [12.597, 7.927, 13.08], [8.678, 13.323, 4.617], [7.468, 1.949, 11.854]]}}, "run_times": ["melt and quench on a learned NEP in LAMMPS, and an anneal on PET-MAD-S 1.6, 6 runs (100 atoms): 604 to 713 s each on 4 vCPUs (AMD EPYC).", "r²SCAN+rVV10 relaxation in VASP, 6 runs (100 atoms): 422 to 816 s each on 16 vCPUs (AMD EPYC, Intel Xeon).", "r²SCAN response to a field in VASP, 4 runs (100 atoms): 1,151 to 1,958 s each on 16 vCPUs (AMD EPYC, Intel Xeon).", "r²SCAN+rVV10 force constants in VASP, 4 runs (100 atoms): 496 to 1,152 s each on 16 vCPUs (AMD EPYC, Intel Xeon).", "r²SCAN+rVV10 elastic constants in VASP, 6 runs (100 atoms): 764 to 1,088 s each on 16 vCPUs (AMD EPYC, Intel Xeon).", "HSE06 levels in VASP, 4 runs (100 atoms): 130 to 234 s each on 16 vCPUs (AMD EPYC, Intel Xeon).", "r²SCAN optical spectrum in VASP, 4 runs (100 atoms): 434 to 732 s each on 16 vCPUs (AMD EPYC, Intel Xeon)."]}